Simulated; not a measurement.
{"formula": "ScMo6S8", "space_group": "R-3", "property": "optical response and colour of a metal", "method": {"name": "r²SCAN", "program": "dft", "known_error": "In our tests on 21 metals, its reflectance near 633 nm missed the measured one by 4 percentage points in the median, but by 19 to 28 in copper, TiN and AuAl₂, and in an earlier test by 38 in VN."}, "notes": ["The spectrum is that of independent particles, without local fields or spin–orbit coupling. The free electrons' damping isn't calculated, but taken as 0.1 eV. The transitions between bands are smeared by 0.1 eV, and their lifetimes, which would smooth peaks and dips, are left out.", "A reflectance is a flat surface's at normal incidence, and the colour is that of its mirror reflection in daylight. They and ε are means over polarisations. The film is free-standing and has that mean ε, and the sunlight is AM1.5G. The sphere is far smaller than the wavelength, and a value for a range is a mean over photon energy. The dip is the lowest clear local minimum from 390 to 750 nm, and its place is only rough.", "The lowest plasmon is taken as the first energy at which ε₁ rises through zero with an ε₂ under 2, or under 5 if that zero is sharp. The strongest peak of energy loss can lie far higher. Over 8 eV ε₁ often grazes zero, so the plasmon can be many eV wide, and another zero could have counted. Its energy hasn't been tested against measurement."], "structure": {"cell": {"a": 9.144, "c": 11.024}, "sites": [["Sc", "3a", 0, 0, 0], ["Mo", "18f", 0.0192, 0.176, 0.3996], ["S", "6c", 0, 0, 0.2298], ["S", "18f", 0.0026, 0.6192, 0.748]], "relaxed_in": "r²SCAN", "starting_structure": "a calculated one from the Alexandria database"}, "values": {"unscreened_plasma_energy_of_free_electrons_eV": 1.59, "least_unscreened_plasma_energy_over_polarisations_eV": 1.03, "polarisation_of_plasmon_and_onset": "along c", "lowest_plasmon_eV": 21.57, "interband_onset_eV": null, "reflectance_percent": {"450 nm": 41, "550 nm": 43, "633 nm": 45, "650 nm": 44}, "permittivity_at_633_nm": {"ε1": 16, "ε2": 15}, "dip_in_reflectance": {"wavelength_nm": 470, "reflectance_percent": 40}, "interband_ε2": {"0.5 eV": 9.5, "0.75 eV": 3.0, "1 eV": 2.7, "1.25 eV": 8.9, "1.5 eV": 11, "2 eV": 16, "3 eV": 14, "5 eV": 9.9}, "colour_CIELAB": {"L*": 72, "a*": 2, "b*": 2, "C*": 3}, "sunlight_absorbed_by_an_opaque_piece_percent": 58, "daylight_through_a_10_nm_film_percent": 29, "width_of_hyperbolic_range_eV": 0.0, "absorption_of_a_small_sphere_in_water_um2_per_um3": {"400 to 700 nm": 8.6, "700 to 1350 nm": 2.2}, "mean_interband_ε2_from_800_to_2500_nm": 6.0}, "ground_state": {"method": "r²SCAN", "program": "dft", "energy_above_hull_meV_per_atom": 29, "magnetic_order": "none"}, "notes_on_the_results": {"notes": ["The free electrons' plasma energy is 1.59 eV (1.0 across c and 2.3 along c). The plasmon is given for light polarised along c, where the crystal conducts best. That polarisation's ε₁ first rises through zero at 0.54 eV, but with an ε₂ of 6.2 that is too damped to count as a plasmon. The lowest zero that is sharp, or has little loss, is the plasmon at 21.57 eV.", "Up to 8 eV, the mean ε₂ of the transitions between bands has local peaks of 16 at 2.1 eV and 17 at 3.4 eV. For light polarised along c, the ε₂ of the transitions between bands is already over 1 at 0.3 eV, the lowest energy that is looked at, so no onset is given. A clear window, in which it stays under 1 just above the plasmon, is looked for only where the plasmon lies under 5 eV.", "At 633 nm, depending on the polarisation, it reflects 46% across c and 41% along c, a contrast of 5 points.", "Between 0.5 and 5 eV, a small sphere of it in water absorbs with its most prominent peak at 0.52 eV, where its cross-section for each volume is 4.5 μm² per μm³ and ε is −1.2 + 6.6i for the polarisation that absorbs most. By 5 eV that cross-section has risen further, to 46. The sphere's plasmon needs ε₁ near −3.5 and a small ε₂.", "From 4.17 eV to 5.70 eV, ε₁ is negative for one polarisation and positive for another, and that is the widest of several such stretches. But to count as hyperbolic it has to be larger in size than ε₂ in both, and no such range is 0.05 eV wide. Within that stretch it comes nearest at 4.62 eV, where ε is 1.7 + 13i across c and −1.5 + 12i along c.", "The remaining notes are on the crystal's structure and ground state.", "The crystal lies 29 meV per atom above another structure of this formula, one built by analogy with a form of LaMo₆S₈, in space group P1.", "The ground state's Fermi level lies about 0.2 eV below a gap of about 0.7 eV, with 1 hole between them for every 15 atoms."]}, "run_times": {"this_property": ["r²SCAN single point with independent-particle optics (15 atoms, 250 k-points, 186 bands, k·p interpolation between the k-points): 38 s on 16 vCPUs (AMD EPYC)."]}}